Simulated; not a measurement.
{"formula": "Ti5CN4", "space_group": "R-3m", "property": "surface energy and work function", "of": {"face": "(0 0 0 1)", "termination": "half a plane of Ti, with N at 1.22 Å, Ti at 2.43 Å, N at 3.63 Å and Ti at 4.91 Å beneath it as cut"}, "method": {"name": "r²SCAN on a slab", "program": "dft", "known_error": "In our r²SCAN tests, work functions were 0.2 eV too low on average and up to 0.7 (37 faces of 16 crystals), and five elements' mean surface energies within 21% of measurement; compounds' are untested."}, "notes": ["The surface stress is rough: in our test on one face of a metal, it went from 0.8 to 1.9 N/m with the mesh and the thickness.", "The cut leaves half of one plane on each side, and a face that ends in a whole plane can have very different values.", "The cut breaks 63.8 Ti–Ti (2.99 to 3.01 Å) and 38.3 Ti–N (2.12 Å) bonds per nm², for the two new faces together.", "The slab is bare and stoichiometric. A learned potential (PET-OMat) chose its cut and starting positions, from which r²SCAN relaxed it. A reconstruction may have been missed, and no other thickness was tried."], "values": {"surface_energy_J_per_m2": 3.31, "work_function_eV": 3.72, "tensile_surface_stress_averaged_over_directions_N_per_m": 0.0, "outer_atoms_move_out_from_slab_middle_A": {"Ti": -0.27}}, "structure": {"cell": {"a": 3.007, "c": 36.798}, "sites": [["Ti", "3a", 0, 0, 0], ["Ti", "6c", 0, 0, 0.1998], ["Ti", "6c", 0, 0, 0.3994], ["C", "3b", 0, 0, 0.5], ["N", "6c", 0, 0, 0.0988], ["N", "6c", 0, 0, 0.3001]], "relaxed_in": "r²SCAN", "starting_structure": "a calculated one from the Materials Project", "slab": {"atoms": 20, "thickness_A": 12.3, "surface_cell": {"a": 3.01, "b": 5.21, "gamma": 90.0}}}, "ground_state": {"method": "r²SCAN", "program": "dft", "energy_above_hull_meV_per_atom": 11, "magnetic_order": "none"}, "run_times": {"this_property": ["The learned potential PET-OMat, first guess at the structure, which DFT may not use (10 atoms): 9 s on 4 vCPUs (Intel Xeon).", "The learned potential PET-OMat, screening and relaxations of candidate slabs, 3 runs (at most 112 atoms): from 29 s (1 face) to 2.6 min (14 faces) on 16 vCPUs, summing to 5.3 min.", "r²SCAN relaxation in a fixed cell (50 atoms, 36 k-points, cell with vacuum, 6 steps): 4 s on one H100 GPU.", "r²SCAN single point, 2 runs: 1.7 min (10 atoms, 2,232 k-points) and 1.8 min (50 atoms, 72 k-points, cell with vacuum) on 4 vCPUs (AMD EPYC 9R45).", "r²SCAN relaxation in a fixed cell, 2 runs (cell with vacuum): 11 s (20 atoms, 84 k-points, 5 steps) and 78 s (40 atoms, 36 k-points, 6 steps) on 16 vCPUs (AMD EPYC).", "r²SCAN single point, 4 runs: from 19 s (20 atoms, 198 k-points, cell with vacuum) to 1.7 min (40 atoms, 90 k-points, cell with vacuum) on 16 vCPUs (Intel Xeon), summing to 4.2 min.", "Together these used 3.2 vCPU-hours and 4 s of an H100.", "These runs were for 3 cuts of its faces together."]}}